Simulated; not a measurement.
{"formula": "ScRh", "space_group": "Pm-3m", "property": "relaxed structure and ground state", "method": {"name": "optB88-vdW", "program": "VASP 6.6.1", "in_general": "The crystal is relaxed with density functional theory in VASP, a plane-wave PAW code, using optB88-vdW, a nonlocal van der Waals functional, with spin. DFT starts from a learned potential's guess (PET-MAD or PET-OMat) where that lies near the starting structure, and from the starting structure too where the guess goes far. A few collinear magnetic orders are tried wherever a moment survives, and the relaxation keeps the starting symmetry unless such an order lowers it. All this is at 0 K, for perfectly ordered crystals, without zero-point energy, spin–orbit coupling or a Hubbard U. VASP gives the energies, forces and stresses, and our own optimiser moves the atoms and the cell, with the stress corrected for the finite cutoff."}, "values": {"volume_Å3_per_atom": 16.64, "density_g_per_cm3": 7.38, "formation_energy_eV_per_atom": -1.08, "band_gap_eV": 0.0, "magnetic_order": "none"}, "structure": {"cell": {"a": 3.217}, "sites": [["Sc", "1a", 0, 0, 0], ["Rh", "1b", 0.5, 0.5, 0.5]], "relaxed_in": "optB88-vdW", "starting_structure": "a measured one from the Crystallography Open Database", "before_relaxation": {"space_group": "Pm-3m", "cell": {"a": 3.204}, "sites": [["Sc", "1a", 0, 0, 0], ["Rh", "1b", 0.5, 0.5, 0.5]]}}, "measured": ["Measured at an unlisted temperature: a = 3.204 Å (Dwight et al., Acta Crystallographica 18, 835, 1965; COD 2310892). The relaxed volume is 1.2% larger."], "notes_on_the_results": {"notes": ["Relaxed ScRh: space group Pm-3m, 2 atoms in the primitive cell, 16.64 Å³ per atom, 7.38 g/cm³", "Neighbours: Sc has 8 Rh at 2.79 Å and 6 Sc at 3.22 Å. Rh has 8 Sc at 2.79 Å and 6 Rh at 3.22 Å.", "Formation energy: −1.080 eV per atom, from hcp Sc (space group P6_3/mmc) and fcc Rh (space group Fm-3m).", "Magnetism: no moments. No lower state came from starting with parallel spins.", "Band gap (optB88-vdW): none, so it is a metal. The density of states at the Fermi level, averaged over about 0.1 eV, is 0.34 per eV per atom."]}, "run_times": {"this_calculation": ["VASP, optB88-vdW single point, 3 runs (2 atoms, light settings): from 13 s (1,372 k-points) to 21 s (1,372 k-points, spin-polarised) on 16 vCPUs, summing to 51 s.", "The learned potential PET-OMat, finite-difference Hessian to precondition DFT's relaxation, 2 runs (2 atoms): 9 s each on 4 vCPUs (AMD EPYC).", "VASP, optB88-vdW relaxation, 2 runs (2 atoms): 39 s (1,372 k-points, 2 steps) and 54 s (3,456 k-points, 3 steps) on 16 vCPUs.", "VASP, optB88-vdW single point with band energies (2 atoms, 1,372 k-points, bands at 140 k-points): 23 s on 16 vCPUs (Intel Xeon).", "Together these used 46 vCPU-minutes."]}}